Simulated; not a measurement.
{"formula": "MgZn3O4", "space_group": "Pmn2_1", "property": "shifts of the vibrations at Γ with pressure", "method": {"name": "harmonic modes at Γ, from force constants by perturbation theory in r²SCAN, in cells with 2% less and more volume, with the shape and atoms relaxed", "program": "The DFT code, with our own scripts for the modes and their slopes", "known_error": "In our tests on 14 insulators without moments, half of 62 measured slopes, all under 10 cm⁻¹ per GPa, were met within 0.4, and nine in ten within 1.1."}, "notes": ["A Grüneisen parameter is −d ln ν/d ln V, and a slope is that times the frequency over the bulk modulus, both at zero pressure and 0 K.", "In our tests, two codes' Grüneisen parameters differed by up to 0.15 for lines above 170 cm⁻¹, and mostly by up to 0.4 for those from 90 to 150, and none under 90 was compared. For a line near 90 cm⁻¹ that pressure softens fast, they were −5.9 and −4.4.", "Polar modes are taken at their transverse frequencies.", "The remaining notes are on the crystal's structure and ground state.", "The gap of an oxide of Zn, Cd, In or tetravalent Sn in r²SCAN is often half the real one."], "values": {"highest_mode_slope_cm-1_per_GPa": 6.0, "highest_mode_gruneisen_parameter": 1.52, "least_gruneisen_parameter_of_modes_from_50_cm-1": -1.6, "modes": [{"frequency_cm-1": 93, "symmetry": "A2", "allowed_in": "Raman", "gruneisen_parameter": -1.6, "slope_cm-1_per_GPa": -1.0, "kinetic_energy_and_motion": "Zn 85%"}, {"frequency_cm-1": 103, "symmetry": "A1", "allowed_in": "Raman and infrared", "gruneisen_parameter": -1.1, "slope_cm-1_per_GPa": -0.8, "kinetic_energy_and_motion": "Zn 82%"}, {"frequency_cm-1": 109, "symmetry": "A2", "allowed_in": "Raman", "gruneisen_parameter": -1.2, "slope_cm-1_per_GPa": -0.9, "kinetic_energy_and_motion": "Zn 70%, O 18%"}, {"frequency_cm-1": 126, "symmetry": "A2", "allowed_in": "Raman", "gruneisen_parameter": -0.2, "slope_cm-1_per_GPa": -0.2, "kinetic_energy_and_motion": "Zn 89%"}, {"frequency_cm-1": 128, "symmetry": "B2", "allowed_in": "Raman and infrared", "gruneisen_parameter": -0.1, "slope_cm-1_per_GPa": -0.1, "kinetic_energy_and_motion": "Zn 90%"}, {"frequency_cm-1": 131, "symmetry": "B1", "allowed_in": "Raman and infrared", "gruneisen_parameter": -0.4, "slope_cm-1_per_GPa": -0.3, "kinetic_energy_and_motion": "Zn 89%"}, {"frequency_cm-1": 148, "symmetry": "A1", "allowed_in": "Raman and infrared", "gruneisen_parameter": -0.4, "slope_cm-1_per_GPa": -0.4, "kinetic_energy_and_motion": "Zn 74%"}, {"frequency_cm-1": 150, "symmetry": "B1", "allowed_in": "Raman and infrared", "gruneisen_parameter": -0.4, "slope_cm-1_per_GPa": -0.5, "kinetic_energy_and_motion": "Zn 85%"}, {"frequency_cm-1": 161, "symmetry": "B2", "allowed_in": "Raman and infrared", "gruneisen_parameter": -0.2, "slope_cm-1_per_GPa": -0.3, "kinetic_energy_and_motion": "Zn 60%, Mg 22%, O 17%"}, {"frequency_cm-1": 174, "symmetry": "A2", "allowed_in": "Raman", "gruneisen_parameter": 0.25, "slope_cm-1_per_GPa": 0.3, "kinetic_energy_and_motion": "Zn 92%"}, {"frequency_cm-1": 180, "symmetry": "A1", "allowed_in": "Raman and infrared", "gruneisen_parameter": 0.22, "slope_cm-1_per_GPa": 0.3, "kinetic_energy_and_motion": "Zn 84%"}, {"frequency_cm-1": 180, "symmetry": "B1", "allowed_in": "Raman and infrared", "gruneisen_parameter": 0.17, "slope_cm-1_per_GPa": 0.2, "kinetic_energy_and_motion": "Zn 85%"}, {"frequency_cm-1": 195, "symmetry": "B2", "allowed_in": "Raman and infrared", "gruneisen_parameter": 0.26, "slope_cm-1_per_GPa": 0.3, "kinetic_energy_and_motion": "Zn 85%"}, {"frequency_cm-1": 212, "symmetry": "A1", "allowed_in": "Raman and infrared", "gruneisen_parameter": 0.42, "slope_cm-1_per_GPa": 0.6, "kinetic_energy_and_motion": "Zn 82%"}, {"frequency_cm-1": 217, "symmetry": "B2", "allowed_in": "Raman and infrared", "gruneisen_parameter": 1.1, "slope_cm-1_per_GPa": 1.7, "kinetic_energy_and_motion": "Zn 91%"}, {"frequency_cm-1": 287, "symmetry": "A1", "allowed_in": "Raman and infrared", "gruneisen_parameter": 1.12, "slope_cm-1_per_GPa": 2.2, "kinetic_energy_and_motion": "Mg 41%, Zn 39%, O 20%"}, {"frequency_cm-1": 293, "symmetry": "A2", "allowed_in": "Raman", "gruneisen_parameter": 0.84, "slope_cm-1_per_GPa": 1.7, "kinetic_energy_and_motion": "Mg 45%, O 30%, Zn 25%"}, {"frequency_cm-1": 298, "symmetry": "B2", "allowed_in": "Raman and infrared", "gruneisen_parameter": 0.79, "slope_cm-1_per_GPa": 1.6, "kinetic_energy_and_motion": "Mg 42%, Zn 32%, O 26%"}, {"frequency_cm-1": 306, "symmetry": "B1", "allowed_in": "Raman and infrared", "gruneisen_parameter": 0.99, "slope_cm-1_per_GPa": 2.1, "kinetic_energy_and_motion": "Zn 41%, Mg 40%, O 19%"}, {"frequency_cm-1": 316, "symmetry": "A1", "allowed_in": "Raman and infrared", "gruneisen_parameter": 1.1, "slope_cm-1_per_GPa": 2.4, "kinetic_energy_and_motion": "Zn 41%, Mg 40%, O 19%"}, {"frequency_cm-1": 321, "symmetry": "B2", "allowed_in": "Raman and infrared", "gruneisen_parameter": 0.78, "slope_cm-1_per_GPa": 1.7, "kinetic_energy_and_motion": "Mg 42%, Zn 40%, O 18%"}, {"frequency_cm-1": 410, "symmetry": "A1", "allowed_in": "Raman and infrared", "gruneisen_parameter": 1.64, "slope_cm-1_per_GPa": 4.7, "kinetic_energy_and_motion": "O 72%, Mg 20%; stretches Zn–O"}, {"frequency_cm-1": 418, "symmetry": "B2", "allowed_in": "Raman and infrared", "gruneisen_parameter": 1.8, "slope_cm-1_per_GPa": 5.2, "kinetic_energy_and_motion": "O 86%; stretches Zn–O"}, {"frequency_cm-1": 423, "symmetry": "B1", "allowed_in": "Raman and infrared", "gruneisen_parameter": 1.77, "slope_cm-1_per_GPa": 5.2, "kinetic_energy_and_motion": "O 80%; stretches Zn–O"}, {"frequency_cm-1": 424, "symmetry": "A2", "allowed_in": "Raman", "gruneisen_parameter": 1.99, "slope_cm-1_per_GPa": 5.9, "kinetic_energy_and_motion": "O 86%; stretches Zn–O"}, {"frequency_cm-1": 430, "symmetry": "A2", "allowed_in": "Raman", "gruneisen_parameter": 1.79, "slope_cm-1_per_GPa": 5.4, "kinetic_energy_and_motion": "O 89%; stretches Zn–O"}, {"frequency_cm-1": 435, "symmetry": "A1", "allowed_in": "Raman and infrared", "gruneisen_parameter": 1.93, "slope_cm-1_per_GPa": 5.9, "kinetic_energy_and_motion": "O 87%; stretches Zn–O"}, {"frequency_cm-1": 449, "symmetry": "B2", "allowed_in": "Raman and infrared", "gruneisen_parameter": 1.71, "slope_cm-1_per_GPa": 5.4, "kinetic_energy_and_motion": "O 80%; stretches Zn–O"}, {"frequency_cm-1": 465, "symmetry": "B1", "allowed_in": "Raman and infrared", "gruneisen_parameter": 1.76, "slope_cm-1_per_GPa": 5.7, "kinetic_energy_and_motion": "O 89%; stretches Zn–O"}, {"frequency_cm-1": 475, "symmetry": "A2", "allowed_in": "Raman", "gruneisen_parameter": 1.7, "slope_cm-1_per_GPa": 5.6, "kinetic_energy_and_motion": "O 86%; stretches Zn–O"}, {"frequency_cm-1": 480, "symmetry": "A1", "allowed_in": "Raman and infrared", "gruneisen_parameter": 1.55, "slope_cm-1_per_GPa": 5.2, "kinetic_energy_and_motion": "O 93%; stretches Zn–O"}, {"frequency_cm-1": 480, "symmetry": "B2", "allowed_in": "Raman and infrared", "gruneisen_parameter": 1.73, "slope_cm-1_per_GPa": 5.8, "kinetic_energy_and_motion": "O 73%, Mg 22%; stretches Mg–O and Zn–O"}, {"frequency_cm-1": 485, "symmetry": "B1", "allowed_in": "Raman and infrared", "gruneisen_parameter": 1.56, "slope_cm-1_per_GPa": 5.3, "kinetic_energy_and_motion": "O 94%; stretches Zn–O"}, {"frequency_cm-1": 496, "symmetry": "A1", "allowed_in": "Raman and infrared", "gruneisen_parameter": 1.5, "slope_cm-1_per_GPa": 5.2, "kinetic_energy_and_motion": "O 94%; stretches Mg–O and Zn–O"}, {"frequency_cm-1": 511, "symmetry": "B2", "allowed_in": "Raman and infrared", "gruneisen_parameter": 1.64, "slope_cm-1_per_GPa": 5.9, "kinetic_energy_and_motion": "O 85%; stretches Zn–O"}, {"frequency_cm-1": 517, "symmetry": "B1", "allowed_in": "Raman and infrared", "gruneisen_parameter": 1.4, "slope_cm-1_per_GPa": 5.0, "kinetic_energy_and_motion": "O 97%; stretches Zn–O"}, {"frequency_cm-1": 523, "symmetry": "A2", "allowed_in": "Raman", "gruneisen_parameter": 1.8, "slope_cm-1_per_GPa": 6.6, "kinetic_energy_and_motion": "O 82%; stretches Zn–O and Mg–O"}, {"frequency_cm-1": 525, "symmetry": "A1", "allowed_in": "Raman and infrared", "gruneisen_parameter": 1.61, "slope_cm-1_per_GPa": 5.9, "kinetic_energy_and_motion": "O 81%, Mg 18%; stretches Mg–O and Zn–O"}, {"frequency_cm-1": 530, "symmetry": "B1", "allowed_in": "Raman and infrared", "gruneisen_parameter": 1.87, "slope_cm-1_per_GPa": 6.9, "kinetic_energy_and_motion": "O 69%, Mg 30%; stretches Mg–O"}, {"frequency_cm-1": 535, "symmetry": "B2", "allowed_in": "Raman and infrared", "gruneisen_parameter": 1.27, "slope_cm-1_per_GPa": 4.8, "kinetic_energy_and_motion": "O 96%"}, {"frequency_cm-1": 538, "symmetry": "A1", "allowed_in": "Raman and infrared", "gruneisen_parameter": 1.8, "slope_cm-1_per_GPa": 6.8, "kinetic_energy_and_motion": "O 73%, Mg 26%; stretches Mg–O"}, {"frequency_cm-1": 550, "symmetry": "B2", "allowed_in": "Raman and infrared", "gruneisen_parameter": 1.44, "slope_cm-1_per_GPa": 5.5, "kinetic_energy_and_motion": "O 90%; stretches Zn–O"}, {"frequency_cm-1": 553, "symmetry": "A1", "allowed_in": "Raman and infrared", "gruneisen_parameter": 1.33, "slope_cm-1_per_GPa": 5.1, "kinetic_energy_and_motion": "O 94%; stretches Zn–O"}, {"frequency_cm-1": 564, "symmetry": "A2", "allowed_in": "Raman", "gruneisen_parameter": 1.31, "slope_cm-1_per_GPa": 5.2, "kinetic_energy_and_motion": "O 78%, Mg 20%; stretches Zn–O"}, {"frequency_cm-1": 570, "symmetry": "B2", "allowed_in": "Raman and infrared", "gruneisen_parameter": 1.52, "slope_cm-1_per_GPa": 6.0, "kinetic_energy_and_motion": "O 80%, Mg 19%; stretches Mg–O and Zn–O"}], "bulk_modulus_GPa": 143, "percent_change_of_axes_for_1_percent_of_volume": {"a": 0.33, "b": 0.32, "c": 0.36}}, "structure": {"cell": {"a": 6.486, "b": 5.617, "c": 5.187}, "sites": [["Mg", "2a", 0, 0.1659, 0], ["Zn", "2a", 0, 0.8307, 0.4997], ["Zn", "4b", 0.2499, 0.3342, 0.5], ["O", "2a", 0, 0.1657, 0.6195], ["O", "2a", 0, 0.8339, 0.1175], ["O", "4b", 0.2487, 0.3326, 0.1178]], "relaxed_in": "r²SCAN", "starting_structure": "a calculated one from the Alexandria database"}, "ground_state": {"method": "r²SCAN", "program": "dft", "energy_above_hull_meV_per_atom": 24, "magnetic_order": "none"}, "notes_on_the_results": {"notes": ["A separate calculation of its harmonic spectrum, by frozen waves, found no imaginary mode at its own wavevectors."]}, "run_times": {"this_property": ["r²SCAN relaxation in a fixed cell, 6 runs (16 atoms, 200 k-points): from 11 s to 23 s (both of those: 3 steps) on 16 vCPUs (AMD EPYC), summing to 1.7 min.", "r²SCAN DFPT Γ-point phonons with their ground state, 3 runs (16 atoms, 96 k-points): 37 to 60 s each on 16 vCPUs (AMD EPYC), summing to 2.4 min.", "Together these used 66 vCPU-minutes."]}}